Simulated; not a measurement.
{"formula": "Sc8C3N", "space_group": "R-3m", "property": "Bader charges", "method": {"name": "r²SCAN, with Bader's analysis of the density", "program": "our DFT code", "known_error": "In our tests on over 100 crystals, our DFT code's and VASP's mean charges of an element differed by 0.01 e in the median, and by about 0.3 e at most, in perchlorates, where our DFT code's match a calculation with all the electrons."}, "notes": ["A Bader charge is not an oxidation state: in a salt it's usually smaller, and in an alloy it also counts how the atoms share the space.", "Our own script averages the atoms' charges, and gives any maximum of the density on a bond between two like atoms of a non-metal or metalloid to those atoms.", "Electrons between the atoms, as in an electride, count as an atom's unless the density has a maximum there."], "values": {"mean_charges_e": {"Sc": 1.44, "C": -2.33, "N": -2.02}, "mean_basin_volumes_Å3": {"Sc": 13.5, "C": 18.6, "N": 15.7}, "electrons_outside_the_atoms_per_formula_unit": 2.49}, "structure": {"cell": {"a": 6.607, "c": 16.362}, "sites": [["Sc", "6c", 0, 0, 0.243], ["Sc", "18h", 0.1661, 0.8339, 0.575], ["C", "9d", 0.5, 0, 0.5], ["N", "3b", 0, 0, 0.5]], "relaxed_in": "r²SCAN", "starting_structure": "a calculated one from the Alexandria database"}, "ground_state": {"method": "r²SCAN", "program": "our DFT code", "energy_above_hull_meV_per_atom": 0, "magnetic_order": "none"}, "notes_on_the_results": {"notes": ["The density has maxima away from the nuclei, whose 2.49 electrons per formula unit belong to no atom.", "The basins leave out 13% of the cell, where the density is under 0.001 electrons per bohr³ or belongs to no atom."]}, "run_times": {"this_property": ["Our DFT code, r²SCAN single point with Bader charges (12 atoms, 432 k-points): 24 s on 4 vCPUs (AMD EPYC)."]}}